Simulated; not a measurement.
{"formula": "YCu3O2(SeO3)2Cl", "space_group": "Pmmn", "property": "lattice thermal conductivity", "of": {"temperature_K": 600}, "method": {"name": "the phonons' Boltzmann equation with three-phonon, four-phonon and isotope scattering but none by spins, and wave-like tunnelling between branches, on forces from r²SCAN", "program": "The DFT code, phono3py 4.13 and FourPhonon 1.3, with our own scripts for the force constants", "known_error": "In our tests near 300 K, some in PBEsol, crystals that were too anharmonic for this method or had imaginary modes came out at 0.3 to 4 times the measured value."}, "notes": ["The crystal is taken as perfectly ordered, and any mixing of its elements on one kind of site, as in a solid solution, would usually lower the conductivity, and greatly if their masses differ widely.", "The forces are those of the ferromagnetic state that was calculated, at 0 K. Heat that the spins carry is left out, and so is their scattering of phonons. That scattering would lower the lattice's part, above all where the spins are disordered. In our test at 300 K, MnF₂, MnO and MnTe, and NiO and Fe₂O₃ with a U, came out at 0.7 to 1.4 times their measured conductivities, but Cr₂O₃ at 3.4 times.", "An element's sites are numbered in the order in which the structure lists them.", "Wavevectors q are in the reciprocal axes of the conventional cell.", "The remaining notes are on the crystal's structure and ground state.", "r²SCAN can choose the wrong magnetic order, or give one to a crystal that really has none."], "caution": "Some of these results are doubtful; see the notes after them.", "structure": {"origin_choice": 2, "cell": {"a": 6.291, "b": 9.458, "c": 6.99}, "sites": [["Y", "2a", 0.25, 0.25, 0.2646], ["Cu", "2a", 0.25, 0.25, 0.795], ["Cu", "4c", 0, 0, 0], ["Se", "4e", 0.25, 0.5601, 0.591], ["Cl", "2b", 0.25, 0.75, 0.1437], ["O", "4e", 0.25, 0.1114, 0.9955], ["O", "4e", 0.25, 0.1199, 0.5753], ["O", "8g", 0.0384, 0.5877, 0.7396]], "relaxed_in": "r²SCAN", "starting_structure": "a calculated one from the Materials Project"}, "values": {"conductivity_W_per_m_K": null}, "ground_state": {"method": "r²SCAN", "program": "dft", "energy_above_hull_meV_per_atom": 0, "magnetic_order": "ferromagnetic", "kind_of_order_is_decided_in_this_method": false}, "notes_on_the_results": {"notes": ["The conductivity isn't settled, since at 600 K the calculated widths of its phonons are on average 13.4% of their frequencies, and we trust this perturbation theory only up to 8%. Without four-phonon scattering, whose calculated rates are unsure once they are so high, the mean width would be 6.2%. The fitted force constants give no imaginary phonon.", "The solution itself came to 1.00 W/(m K), as a mean over directions. That and the figures below may be far off, and count as no values. In our tests, crystals that were too anharmonic mostly came out at 0.4 to 0.9 times their measured conductivities, but CuI at 4 times. The force constants were fitted to the forces in 48 randomly displaced supercells, with Born charges found by perturbation theory with PBEsol+U, on the crystal as relaxed in that, with a U of 7 eV on Cu.", "By direction, the solution came to 1.11 W/(m K) along a, 1.16 along b and 0.73 along c.", "The heat capacity is 2.78 MJ/(m³ K). In displacements as large as classical thermal motion's, the cubic forces are 23% of the harmonic ones. The strongest bonds set that figure, which says little of a loosely held atom. Over all the modes, most of which carry little heat, the phonons' widths are on average 13.4% of their frequencies, and would be 6.2% without four-phonon scattering. Four-phonon collisions make 29% of the scattering of those that carry the heat.", "Half of the heat is carried by phonons below 115 cm⁻¹, and nine tenths below 427, in a spectrum that reaches 822 and whose widest gap runs from 616 to 683. Half is carried by free paths of over 0.70 nm, in modes that hold 4.8% of the heat capacity. Half is carried by phonons that are faster than 1.7 km/s, and half by those that live longer than 0.54 ps. These medians follow whichever modes still carry the heat, so more scattering can raise them.", "By frequency, in steps of 100 cm⁻¹ from zero, the shares of the heat are 47, 23, 14, 5, 4 and 4%, with 3% above 600. By branch, counted from the lowest at each wavevector, the first 6 carry 10, 9, 5, 2, 2 and 8%, and the other 84 together 64%.", "These are the 8 modes with the largest shares of the heat on this mesh of 175 wavevectors, each with its number of equivalent wavevectors, its frequency, speed and lifetime, and their joint share: branch 6 at q = (1/7, 1/5, 0), ×4, 55 cm⁻¹, 4.7 km/s, 2.1 ps, 3.9%; branch 2 at q = (0, 1/5, 0), ×2, 18 cm⁻¹, 2.7 km/s, 9.7 ps, 3.0%; branch 1 at q = (1/7, 1/5, 0), ×4, 28 cm⁻¹, 2.7 km/s, 4.6 ps, 2.8%; branch 2 at q = (1/7, 0, 0), ×2, 22 cm⁻¹, 2.9 km/s, 6.8 ps, 2.8%; branch 7 at q = (1/7, 0, 1/5), ×4, 64 cm⁻¹, 4.2 km/s, 1.6 ps, 2.8%; branch 1 at q = (1/7, 0, 0), ×2, 20 cm⁻¹, 2.6 km/s, 8.2 ps, 2.6%; branch 3 at q = (1/7, 0, 0), ×2, 41 cm⁻¹, 5.0 km/s, 1.9 ps, 2.3%; branch 6 at q = (0, 0, 1/5), ×2, 49 cm⁻¹, 4.8 km/s, 1.3 ps, 2.0%. The modes nearest Γ also stand for the longer waves that the mesh misses, so their shares, and those of the lowest frequencies, depend on the mesh. The four-phonon rates are sampled at random, so the lifetime and share of a mode that is scattered mostly that way can be far off.", "It would be 36% higher without four-phonon scattering, the same with one isotope of each element, and the same by relaxation times, which treat every collision as resisting the flow. Tunnelling between modes gives 60% of it, or 0.61 W/(m K), which is left out of the shares of the heat above. Our own correction for the longest sound waves, which phono3py's mesh samples poorly, gives 4% of the conductivity. In grains of 100 nm, whose walls scatter every phonon, it is 0.99 W/(m K), or 99% as much. That includes 0.61 W/(m K) of tunnelling, which was calculated again with the walls' scattering added to the modes' widths. Of the heat in those grains, tunnelling aside, half is carried below 122 cm⁻¹ and nine tenths below 436, and the lowest three branches carry 22%. With tunnelling, the conductivity within such a grain is 1.09 W/(m K) along a, 1.14 along b and 0.73 along c. Tunnelling isn't calculated again for the mean values without four-phonon scattering and with one isotope of each element, but is held at 0.61 W/(m K).", "By the fitted force constants, the lowest optical mode at Γ is 28 cm⁻¹, moving the atoms mostly along a, with 72% of its kinetic energy on Cl and 28% on Cu (23% on Cu2); and the lowest mode of the waves that double the cell, at q = (0, 1/2, 0), is 28 cm⁻¹, moving the atoms mostly along a, with 44% of its kinetic energy on Cu (36% on Cu2) and 38% on Cl. Under 40 cm⁻¹ the fit can be off by tens of cm⁻¹, and can hide a weak instability. A mode can be low because its atoms are heavy, so these shares needn't show which atom is held most loosely.", "At 600 K its phonons are strongly damped. Heat then also shifts their frequencies, which is left out, and can change the value by a third or more.", "A separate calculation of its harmonic spectrum, by frozen waves, found no imaginary mode at its own wavevectors.", "The remaining notes are on the crystal's structure and ground state.", "The magnetic order is undecided, since the lowest states are too close to rank with confidence.", "The gap depends on the order: in r²SCAN and on the same k-points, another state, with opposed spins and no net moment, has a gap that is 0.11 eV wider.", "Without a U, the gap in r²SCAN of a compound with moments on an open d shell can be several times too narrow."]}, "run_times": {"this_property": ["Drawing of randomly displaced supercells: 3 s on 4 vCPUs (AMD EPYC).", "r²SCAN single point, 52 runs (spin-polarised): from 31 s (90 atoms, 6 k-points) to 3.8 min (150 atoms, 12 k-points) on 16 vCPUs (AMD EPYC), summing to 63 min.", "PBEsol+U single point, 2 runs (30 atoms, 24 k-points, spin-polarised): 28 to 37 s each on 4 vCPUs (AMD EPYC).", "PBEsol+U search for the lowest filling of the orbitals (30 atoms, 8 k-points, spin-polarised, light settings): 71 s on 4 vCPUs (AMD EPYC).", "PBEsol+U relaxation, 2 runs (30 atoms, spin-polarised): 22 s (24 k-points, 6 steps) and 24 s (96 k-points, 2 steps) on 16 vCPUs (AMD EPYC).", "PBEsol+U single point with band energies, 3 runs (30 atoms, 96 k-points, spin-polarised): from 23 s (bands at 14 k-points) to 38 s (bands at 54 k-points) on 16 vCPUs (AMD EPYC), summing to 91 s.", "PBEsol+U DFPT permittivity and Born charges with their ground state (30 atoms, 36 k-points, further k-points of its own for the field's response, spin-polarised): 95 s on 16 vCPUs (AMD EPYC).", "phono3py and FourPhonon, phonon Boltzmann transport with three-phonon scattering and randomly sampled four-phonon processes, after a fit of force constants to given forces (30 atoms, 175 three-phonon q-points): 7.2 min on 16 vCPUs (AMD EPYC).", "Together these used 20 vCPU-hours."]}}